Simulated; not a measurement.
{"formula": "LiCrF4", "space_group": "P2_1/c", "property": "Bader charges", "method": {"name": "r²SCAN+U (U = 1 eV on Cr), with Bader's analysis of the density", "program": "our DFT code", "known_error": "In our tests on over 100 crystals, our DFT code's and VASP's mean charges of an element differed by 0.01 e in the median, and by about 0.3 e at most, in perchlorates, where our DFT code's match a calculation with all the electrons."}, "notes": ["A Bader charge is not an oxidation state: in a salt it's usually smaller, and in an alloy it also counts how the atoms share the space.", "Our own script averages the atoms' charges, and gives any maximum of the density on a bond between two like atoms of a non-metal or metalloid to those atoms.", "The remaining notes are on the crystal's structure and ground state.", "In our tests on five chlorides and bromides, the gap in r²SCAN with a U was up to 1.5 eV too narrow. We have tested no fluoride, whose gap may be several eV too narrow.", "r²SCAN+U can choose the wrong magnetic order, or give one to a crystal that really has none."], "values": {"mean_charges_e": {"Li": 0.92, "Cr": 2.08, "F": -0.75}, "mean_basin_volumes_Å3": {"Li": 3.0, "Cr": 7.5, "F": 13.2}}, "structure": {"cell": {"a": 5.517, "b": 4.577, "c": 5.481, "beta": 113.95}, "sites": [["Li", "2a", 0, 0, 0], ["Cr", "2d", 0.5, 0, 0.5], ["F", "4e", 0.1739, 0.1969, 0.3588], ["F", "4e", 0.3558, 0.7211, 0.6706]], "relaxed_in": "r²SCAN+U (U = 1 eV on Cr)", "starting_structure": "a calculated one from the Alexandria database"}, "ground_state": {"method": "r²SCAN+U", "program": "our DFT code", "energy_above_hull_meV_per_atom": 6, "magnetic_order": "antiferromagnetic"}, "notes_on_the_results": {"notes": ["The remaining notes are on the crystal's structure and ground state.", "The crystal lies 6 meV per atom above another structure of this formula, one built by analogy with a form of NaCrF₄, in space group P2_1/c too but with its atoms arranged differently."]}, "run_times": {"this_property": ["Our DFT code, r²SCAN+U single point with Bader charges (12 atoms, 288 k-points, spin-polarised): 28 s on 16 vCPUs (Intel Xeon)."]}}